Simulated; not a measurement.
{"formula": "Fe4Pt15Cu", "space_group": "P4/mmm", "property": "orbital make-up of the electronic states", "method": {"name": "r²SCAN, with Löwdin's projections of the states", "program": "our DFT code", "known_error": "In our tests on 61 crystals, our DFT code and VASP agreed within 0.05 eV on a centre and 1 point on a share nine times in ten, but another choice of orbitals often changes a share by 10 to 60% of itself, and typically moves a centre by 0.1 eV, or by 0.3 for an early metal's d and 0.7 for a metal's p."}, "notes": ["Our DFT code projects the states on free atoms' orbitals, made orthogonal by Löwdin's method, and our own script averages over energy, so counts and shares are approximate.", "A shell's centre is the mean energy of the middle 80% of its filled states, over all its element's atoms, and its marks are the means around their 10% and 90% points. Its count includes its share of the bonds, so a formally empty shell has one too.", "Energies are from the Fermi level, and states are counted down to −12 eV. A shell may have gaps between its marks, so its centre is a mean and needn't be a level. Weight in a distant band can pull a mark far out, and the centre too.", "Densities of states are of both spins, and are converged to about 5%, except beside narrow peaks and in dips. Those at the Fermi level are averaged over about 0.1 eV, so beside a steep edge they take in its tail.", "The rest of the states lies in shells that aren't named, such as most elements' outer s, or in no orbital, as between the atoms. Most metals' empty p shells aren't projected on, so their neighbours' counts and shares take in part of that weight.", "These states are calculated without spin–orbit coupling, which would split Pt 5d.", "The remaining notes are on the crystal's structure and ground state.", "r²SCAN puts the magnetic metals Cr, Fe and Co too low in energy beside many of their compounds, so one that has been made can seem unstable, most of all where that element is among its competing phases.", "r²SCAN can give a metal moments that are too large, or that the real one lacks, and can choose the wrong order."], "structure": {"cell": {"a": 3.897, "c": 19.24}, "sites": [["Fe", "2g", 0, 0, 0.1981], ["Fe", "2g", 0, 0, 0.4], ["Pt", "1c", 0.5, 0.5, 0], ["Pt", "2e", 0, 0.5, 0.5], ["Pt", "2h", 0.5, 0.5, 0.2], ["Pt", "2h", 0.5, 0.5, 0.3998], ["Pt", "4i", 0, 0.5, 0.1005], ["Pt", "4i", 0, 0.5, 0.2998], ["Cu", "1a", 0, 0, 0]], "relaxed_in": "r²SCAN", "starting_structure": "a calculated one from the Alexandria database"}, "values": {"filled_shells": {"Fe 3d": {"electrons_per_atom": 6.3, "centre_eV": -4.19, "lower_mark_eV": -6.2, "upper_mark_eV": -1.4}, "Pt 5d": {"electrons_per_atom": 9.0, "centre_eV": -3.63, "lower_mark_eV": -6.3, "upper_mark_eV": -1.1}, "Cu 3d": {"electrons_per_atom": 9.7, "centre_eV": -2.25, "lower_mark_eV": -4.0, "upper_mark_eV": -1.0}}, "states_at_the_fermi_level_per_eV_per_atom": 0.78, "mean_states_per_eV_per_atom_in_ranges_from_the_fermi_level": {"−1.5 to 0 eV": 0.97, "−0.3 to 0 eV": 0.76, "0 to 0.3 eV": 0.77, "0 to 1.5 eV": 0.82}, "shares_at_the_fermi_level_percent": {"Pt 5d": 75, "Fe 3d": 12, "Cu 3d": 3, "the rest": 10}, "states_at_the_fermi_level_per_eV_per_atom_of_its_element": {"Fe 3d": 0.47, "Pt 5d": 0.79, "Cu 3d": 0.4}}, "ground_state": {"method": "r²SCAN", "program": "our DFT code", "energy_above_hull_meV_per_atom": 3, "magnetic_order": "antiferromagnetic"}, "notes_on_the_results": {"notes": ["Within 1.5 eV of the Fermi level the density of states, per eV and atom and averaged over about 0.1 eV, is highest (1.65) at +0.80 eV. It stays above half of that from +0.53 to +1.03 eV. Within 1.5 eV of the Fermi level it is lowest (0.34) at the upper end of that range."]}, "run_times": {"this_property": ["Our DFT code, r²SCAN single point with density of states (40 atoms, 243 k-points, 867-point k-mesh for the density of states, spin-polarised): 13 min on 16 vCPUs (Intel Xeon)."]}}